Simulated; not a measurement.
{"formula": "Y5NiIr4", "space_group": "P4/mmm", "property": "Bader charges", "method": {"name": "r²SCAN, with Bader's analysis of the density", "program": "our DFT code", "known_error": "In our tests on over 100 crystals, our DFT code's and VASP's mean charges of an element differed by 0.01 e in the median, and by about 0.3 e at most, in perchlorates, where our DFT code's match a calculation with all the electrons."}, "notes": ["Sites are numbered by element in the order of the structure's list, and are given only where an element's atoms differ by 0.05 e or more.", "A Bader charge is not an oxidation state: in a salt it's usually smaller, and in an alloy it also counts how the atoms share the space.", "Our own script averages the atoms' charges, and gives any maximum of the density on a bond between two like atoms of a non-metal or metalloid to those atoms.", "Electrons between the atoms, as in an electride, count as an atom's unless the density has a maximum there.", "The values leave out spin–orbit coupling."], "structure": {"cell": {"a": 3.363, "c": 17.495}, "sites": [["Y", "1a", 0, 0, 0], ["Y", "2g", 0, 0, 0.2008], ["Y", "2g", 0, 0, 0.4012], ["Ni", "1d", 0.5, 0.5, 0.5], ["Ir", "2h", 0.5, 0.5, 0.1008], ["Ir", "2h", 0.5, 0.5, 0.303]], "relaxed_in": "r²SCAN", "starting_structure": "a calculated one from the Alexandria database"}, "values": {"mean_charges_e": {"Y": 1.66, "Ni": -1.33, "Ir": -1.74}, "charges_of_unlike_sites_e": {"Y1": 1.69, "Y2": 1.69, "Y3": 1.61}, "mean_basin_volumes_Å3": {"Y": 14.0, "Ni": 22.1, "Ir": 26.4}}, "ground_state": {"method": "r²SCAN", "program": "our DFT code", "energy_above_hull_meV_per_atom": 45, "magnetic_order": "none"}, "run_times": {"this_property": ["Our DFT code, r²SCAN single point with Bader charges (10 atoms, 484 k-points): 22 s on 4 vCPUs (AMD EPYC)."]}}